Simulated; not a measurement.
{"formula": "Y2Ge3", "space_group": "P4/mbm", "property": "orbital make-up of the electronic states", "method": {"name": "r²SCAN, with Löwdin's projections of the states", "program": "our DFT code", "known_error": "In our tests on 61 crystals, our DFT code and VASP agreed within 0.05 eV on a centre and 1 point on a share nine times in ten, but another choice of orbitals often changes a share by 10 to 60% of itself, and typically moves a centre by 0.1 eV, or by 0.3 for an early metal's d and 0.7 for a metal's p."}, "notes": ["Our DFT code projects the states on free atoms' orbitals, made orthogonal by Löwdin's method, and our own script averages over energy, so counts and shares are approximate.", "A shell's centre is the mean energy of the middle 80% of its filled states, over all its element's atoms, and its marks are the means around their 10% and 90% points. Its count includes its share of the bonds, so a formally empty shell has one too.", "Energies are from the Fermi level, and states are counted down to −17 eV. A shell may have gaps between its marks, so its centre is a mean and needn't be a level. Weight in a distant band can pull a mark far out, and the centre too.", "Densities of states are of both spins, and are converged to about 5%, except beside narrow peaks and in dips. Those at the Fermi level are averaged over about 0.1 eV, so beside a steep edge they take in its tail.", "The rest of the states lies in shells that aren't named, such as most elements' outer s, or in no orbital, as between the atoms. Most metals' empty p shells aren't projected on, so their neighbours' counts and shares take in part of that weight.", "The d shell of Y is wide enough to take in part of the neighbours' states, so its weight in the filled states and at the Fermi level can be too high."], "values": {"filled_shells": {"Y 4d": {"electrons_per_atom": 2.1, "centre_eV": -2.84, "lower_mark_eV": -8.6, "upper_mark_eV": -0.6}, "Ge 4s": {"electrons_per_atom": 1.4, "centre_eV": -8.6, "lower_mark_eV": -11.1, "upper_mark_eV": -3.1}, "Ge 4p": {"electrons_per_atom": 2.8, "centre_eV": -3.2, "lower_mark_eV": -7.3, "upper_mark_eV": -1.2}}, "states_at_the_fermi_level_per_eV_per_atom": 0.33, "mean_states_per_eV_per_atom_in_ranges_from_the_fermi_level": {"−1.5 to 0 eV": 0.35, "−0.3 to 0 eV": 0.22, "0 to 0.3 eV": 0.38, "0 to 1.5 eV": 0.58}, "shares_at_the_fermi_level_percent": {"Y 4d": 50, "Ge 4p": 38, "Ge 4s": 8, "the rest": 4}, "states_at_the_fermi_level_per_eV_per_atom_of_its_element": {"Y 4d": 0.41, "Ge 4s": 0.045, "Ge 4p": 0.21}}, "structure": {"cell": {"a": 7.229, "c": 4.187}, "sites": [["Y", "4g", 0.1796, 0.6796, 0], ["Ge", "2b", 0, 0, 0.5], ["Ge", "4h", 0.3772, 0.8772, 0.5]], "relaxed_in": "r²SCAN", "starting_structure": "a calculated one from the Alexandria database"}, "ground_state": {"method": "r²SCAN", "program": "our DFT code", "energy_above_hull_meV_per_atom": 79, "magnetic_order": "none"}, "notes_on_the_results": {"notes": ["Within 1.5 eV of the Fermi level the density of states, per eV and atom and averaged over about 0.1 eV, is highest (1.03) at +1.05 eV. Within 1.5 eV of the Fermi level it is lowest (0.18) at −0.20 eV.", "The remaining notes are on the crystal's structure and ground state.", "The crystal lies 79 meV per atom above another structure of this formula, one from our own calculations in space group Fmmm."]}, "run_times": {"this_property": ["Our DFT code, r²SCAN single point with density of states (10 atoms, 225 k-points, 1,296-point k-mesh for the density of states): 10 s on 16 vCPUs (AMD EPYC)."]}}